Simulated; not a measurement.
{"formula": "AuIn7", "space_group": "Fm-3m", "property": "Mössbauer parameters", "of": {"nucleus": "197Au"}, "method": {"name": "r²SCAN", "program": "dft", "known_error": "In our tests on ten salts, and no alloy, its splittings missed the measured ones by 0.4 mm/s on average, and by as much where they were small."}, "notes": ["The parameters are for atoms at rest. They are calculated with harder PAW data than usual. Velocities are for the γ ray of 77.3 keV.", "The line was fitted to shifts from −1.47 to +2.45 mm/s, so one outside that range may be further off.", "The values leave out spin–orbit coupling."], "structure": {"cell": {"a": 9.246}, "sites": [["Au", "4a", 0, 0, 0], ["In", "4b", 0.5, 0.5, 0.5], ["In", "24d", 0, 0.25, 0.25]], "relaxed_in": "r²SCAN", "starting_structure": "a calculated one from the Alexandria database"}, "values": {"sites": {"Au": {"isomer_shift_mm_per_s": null, "quadrupole_splitting_mm_per_s": 0}}}, "ground_state": {"method": "r²SCAN", "program": "dft", "energy_above_hull_meV_per_atom": 121, "magnetic_order": "none"}, "notes_on_the_results": {"notes": ["At Au the isomer shift comes out as +3.11 mm/s.", "By Löwdin's projections, Au's d orbitals hold 9.71 electrons. These counts move charge from anions to cations, so they compare only between sites with like neighbours, and to about 0.03 electron.", "The isomer shift is against a source in Pt, from the density at the nucleus by a straight line that is fitted to the measured shifts of 12 sites. It misses those by nearly a fifth of their range, so the shift isn't given as a value."]}, "run_times": {"this_property": ["r²SCAN single point with electric field gradients, 2 runs (8 atoms, 800 eV cutoff): 66 s (1,024 k-points) and 74 s (2,000 k-points) on 4 vCPUs (Intel Xeon).", "r²SCAN single point (8 atoms, 432 k-points): 9 s on 4 vCPUs (Intel Xeon).", "Together these used 9.9 vCPU-minutes."]}}